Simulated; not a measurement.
{"material": "amorphous Al₀.₈Sr₀.₂O₁.₀₂N₀.₂₅ on InP", "family": "amorphous insulators on silicon, germanium and other cubic channels", "design": {"channel": "InP", "host": "Al", "guest": "Sr", "share": 0.2, "nitrogen": 0.2}, "what": "one cell of amorphous Al₀.₈Sr₀.₂O₁.₀₂N₀.₂₅", "formula": "Al44Sr11N14O56", "method": "Quenched from the melt with the learned potential PET-MAD, which also gave the vibrations, and relaxed with its cell in r²SCAN (our DFT code). The gap with vibrations is from one snapshot, so its difference from the gap at rest is noisy. A gap is at Γ. It passes over one filled level for every 20 anions, and up to as many empty ones that are spread over fewer than ten atoms. Our DFT code is version 0.2.0, and VASP is version 6.6.1, in our patched build r10. PET-MAD gives forces in two ways, as the gradient of its energy and by a quicker direct prediction, which needn't agree with it. This cell was quenched with the gradient, and the glasses in the method's own check against measurements with the direct forces. The optical permittivity is from r²SCAN in VASP.", "check_against_measurements": {"summary": "This method failed its check, against internal photoemission from one group on 12 channels and photoemission from seven groups on silicon. Between channels, a change in the insulator's conduction edge over the channel's valence edge was 0.68 eV off (root mean square), where 0.5 was allowed and predicting no change gives 0.70. A change of insulator was 0.69 eV off for electrons, against 0.64, and 0.87 for holes, against 0.92. Without silica, both were about twice as far off as predicting no change. Against internal photoemission, the conduction edges of insulators other than silica lay 0.5 eV too low on silicon, on average, and 0.5 eV too high on germanium. Barriers for holes were 0.7 eV too high on average, and Al₂O₃'s and HfO₂'s on silicon 0.9 to 2.3 eV too high. Nine of the alloy channels weren't compared, SiGe among them. The channel's gap, which the barrier for electrons subtracts, is unchecked, as are the density, the permittivity and the bonds.", "properties": {}}, "caveats": ["By our own rule, a cell is partly crystallised if its cations' strongest Bragg peak is over half a perfect crystal's. Glassy ones have 0.15 to 0.4 of it, and some lie between.", "The hybrid's gaps of these glasses can miss those of real films by about 2 eV either way. Silica's is 9.9 eV against a measured 8.9 (Afanas'ev and Stesmans, 2000)."], "quench_ps": 13.8, "partly_crystallised": false, "density_g_cm3": 3.284, "optical_permittivity_zz": 3.039, "gap_ev": {"r2scan": 2.701, "hse06": 3.55, "dielectric_dependent_pbe0": 4.905, "dielectric_dependent_pbe0_with_vibrations": 4.552}, "cations": {"Al": {"anions_around": 4.273, "median_bond_angstrom": 1.829}, "Sr": {"anions_around": 6.091, "median_bond_angstrom": 2.598}}, "largest_force_left_ev_angstrom": 0.877, "structure_from_learned_potential": {"lattice_angstrom": [[11.902, 0.0, 0.0], [0.0, 11.902, 0.0], [0.0, 0.0, 11.902]], "sites_fractional": [["O", 0.8166, 0.3744, 0.4308], ["O", 0.7042, 0.7377, 0.0106], ["O", 0.5777, 0.4958, 0.4321], ["O", 0.6884, 0.0971, 0.6435], ["Al", 0.2629, 0.52, 0.8383], ["Sr", 0.1992, 0.7723, 0.7725], ["Al", 0.8723, 0.9145, 0.2111], ["Al", 0.8383, 0.7711, 0.0546], ["O", 0.1651, 0.231, 0.4803], ["O", 0.0775, 0.9272, 0.8386], ["Al", 0.604, 0.6755, 0.924], ["Al", 0.4995, 0.4626, 0.0853], ["Sr", 0.0202, 0.2428, 0.0971], ["O", 0.8583, 0.9275, 0.0592], ["O", 0.97, 0.4909, 0.6575], ["O", 0.9179, 0.0506, 0.8707], ["O", 0.3697, 0.3367, 0.5382], ["Al", 0.6398, 0.6188, 0.4914], ["Al", 0.0648, 0.1975, 0.6102], ["Al", 0.9666, 0.5212, 0.1662], ["O", 0.8323, 0.4918, 0.2304], ["Al", 0.9337, 0.676, 0.8307], ["Al", 0.6484, 0.2618, 0.9803], ["Al", 0.102, 0.0104, 0.1991], ["N", 0.4962, 0.7867, 0.9015], ["Al", 0.8954, 0.4922, 0.3726], ["Al", 0.3018, 0.3827, 0.2055], ["Al", 0.125, 0.2971, 0.8505], ["O", 0.5143, 0.5996, 0.0226], ["O", 0.0746, 0.6444, 0.8535], ["O", 0.3964, 0.4614, 0.8137], ["N", 0.8613, 0.7519, 0.2056], ["O", 0.1526, 0.4785, 0.505], ["Al", 0.8577, 0.1839, 0.8317], ["O", 0.2176, 0.6394, 0.3056], ["Sr", 0.327, 0.1107, 0.7144], ["O", 0.6329, 0.5871, 0.8097], ["O", 0.7986, 0.4052, 0.7884], ["Al", 0.3975, 0.7025, 0.9917], ["Sr", 0.7291, 0.8474, 0.6339], ["O", 0.9662, 0.425, 0.0562], ["N", 0.6, 0.4464, 0.2013], ["O", 0.1209, 0.0774, 0.6816], ["Al", 0.4833, 0.2022, 0.1391], ["Al", 0.8628, 0.4109, 0.9339], ["Al", 0.5414, 0.3881, 0.3308], ["Al", 0.2398, 0.359, 0.4826], ["O", 0.2207, 0.3118, 0.1082], ["Al", 0.6189, 0.1062, 0.5082], ["O", 0.4548, 0.6994, 0.3148], ["O", 0.3688, 0.5071, 0.1612], ["O", 0.6206, 0.1545, 0.0833], ["O", 0.3275, 0.7349, 0.116], ["O", 0.8864, 0.7074, 0.6944], ["Sr", 0.1242, 0.7664, 0.1664], ["O", 0.1715, 0.1127, 0.2789], ["N", 0.1016, 0.9619, 0.0558], ["Sr", 0.0129, 0.9089, 0.4845], ["Al", 0.1785, 0.0047, 0.9302], ["O", 0.5916, 0.2921, 0.4461], ["Al", 0.672, 0.1194, 0.2215], ["Al", 0.6066, 0.1326, 0.7645], ["Al", 0.693, 0.4843, 0.7215], ["O", 0.2424, 0.4039, 0.3374], ["O", 0.7525, 0.362, 0.0277], ["O", 0.8277, 0.8616, 0.4377], ["O", 0.0543, 0.609, 0.0898], ["Al", 0.4339, 0.3294, 0.8586], ["O", 0.3689, 0.1328, 0.0822], ["O", 0.4788, 0.1395, 0.5506], ["O", 0.028, 0.4808, 0.2961], ["N", 0.7077, 0.1752, 0.8701], ["N", 0.5036, 0.3284, 0.0002], ["O", 0.9957, 0.1138, 0.4954], ["Al", 0.3488, 0.6459, 0.2329], ["O", 0.6117, 0.9595, 0.469], ["N", 0.9612, 0.2975, 0.8798], ["O", 0.8956, 0.5568, 0.9139], ["Al", 0.151, 0.5246, 0.3632], ["Al", 0.4978, 0.2891, 0.5917], ["O", 0.9171, 0.7888, 0.9268], ["O", 0.3003, 0.2649, 0.8706], ["Al", 0.276, 0.216, 0.01], ["O", 0.5701, 0.7141, 0.5759], ["O", 0.8977, 0.9752, 0.6459], ["N", 0.1121, 0.3246, 0.6953], ["O", 0.3046, 0.9627, 0.8677], ["Sr", 0.4484, 0.6349, 0.714], ["Al", 0.119, 0.4744, 0.6495], ["Al", 0.738, 0.9709, 0.3886], ["O", 0.6084, 0.3816, 0.6407], ["Al", 0.8326, 0.2365, 0.3641], ["Al", 0.8407, 0.1071, 0.5842], ["Al", 0.8401, 0.7283, 0.3605], ["Al", 0.9994, 0.0196, 0.7464], ["O", 0.7502, 0.2519, 0.2391], ["O", 0.968, 0.2363, 0.3034], ["N", 0.0064, 0.94, 0.2851], ["Al", 0.0713, 0.1657, 0.378], ["Al", 0.971, 0.9324, 0.9581], ["O", 0.5315, 0.1255, 0.2674], ["N", 0.7374, 0.9849, 0.2387], ["Al", 0.0478, 0.5396, 0.9588], ["N", 0.9251, 0.6259, 0.4439], ["N", 0.7402, 0.5395, 0.5836], ["Sr", 0.3663, 0.1538, 0.3712], ["Sr", 0.6273, 0.668, 0.2057], ["O", 0.1505, 0.1567, 0.9428], ["Al", 0.9367, 0.3546, 0.7269], ["Al", 0.883, 0.5969, 0.5912], ["O", 0.4925, 0.2392, 0.7479], ["O", 0.223, 0.5635, 0.7014], ["Sr", 0.6548, 0.969, 0.9846], ["Al", 0.7359, 0.3901, 0.1753], ["O", 0.7008, 0.6896, 0.3821], ["O", 0.4258, 0.3088, 0.2507], ["Al", 0.6824, 0.4078, 0.5082], ["Al", 0.4335, 0.8969, 0.8139], ["Sr", 0.4562, 0.8279, 0.4714], ["O", 0.5304, 0.0101, 0.8018], ["N", 0.7674, 0.12, 0.444], ["O", 0.302, 0.6488, 0.8963], ["O", 0.38, 0.8441, 0.6832], ["O", 0.1533, 0.441, 0.9051], ["N", 0.9084, 0.2073, 0.6772]]}, "structure_after_r2scan": {"lattice_angstrom": [[12.058, 0.168, -0.242], [0.168, 11.397, -0.188], [-0.242, -0.188, 11.943]], "sites_fractional": [["O", 0.8009, 0.3578, 0.4364], ["O", 0.7106, 0.7374, 0.0026], ["O", 0.5908, 0.471, 0.4284], ["O", 0.6641, 0.085, 0.6348], ["Al", 0.259, 0.5176, 0.8603], ["Sr", 0.2051, 0.7655, 0.778], ["Al", 0.8722, 0.8879, 0.2121], ["Al", 0.8537, 0.757, 0.0291], ["O", 0.2221, 0.2174, 0.4461], ["O", 0.0767, 0.9198, 0.8338], ["Al", 0.5925, 0.6839, 0.9285], ["Al", 0.5186, 0.4621, 0.0949], ["Sr", 0.0664, 0.3351, 0.14], ["O", 0.8738, 0.9138, 0.0635], ["O", 0.9957, 0.4731, 0.6519], ["O", 0.9298, 0.0609, 0.8681], ["O", 0.3718, 0.3693, 0.566], ["Al", 0.5808, 0.6249, 0.4278], ["Al", 0.0345, 0.1959, 0.6205], ["Al", 0.9295, 0.582, 0.163], ["O", 0.838, 0.4736, 0.2334], ["Al", 0.9212, 0.6899, 0.8021], ["Al", 0.6738, 0.2674, 0.9634], ["Al", 0.0702, 0.0208, 0.1836], ["N", 0.4833, 0.8, 0.9358], ["Al", 0.8979, 0.4488, 0.3694], ["Al", 0.3216, 0.3906, 0.2204], ["Al", 0.0973, 0.3021, 0.85], ["O", 0.5263, 0.6042, 0.0403], ["O", 0.0585, 0.6583, 0.8379], ["O", 0.3928, 0.4613, 0.8385], ["N", 0.8511, 0.723, 0.2028], ["O", 0.1714, 0.4704, 0.497], ["Al", 0.8537, 0.19, 0.8287], ["O", 0.2426, 0.647, 0.333], ["Sr", 0.2979, 0.1411, 0.6946], ["O", 0.614, 0.6101, 0.8019], ["O", 0.726, 0.3876, 0.8517], ["Al", 0.3948, 0.7074, 0.0147], ["Sr", 0.7194, 0.8205, 0.6235], ["O", 0.9503, 0.4745, 0.0468], ["N", 0.5975, 0.3738, 0.2037], ["O", 0.0872, 0.0523, 0.6519], ["Al", 0.5297, 0.23, 0.1246], ["Al", 0.8486, 0.4227, 0.9416], ["Al", 0.5548, 0.3352, 0.3472], ["Al", 0.2803, 0.3595, 0.4498], ["O", 0.2585, 0.3394, 0.0975], ["Al", 0.6031, 0.1041, 0.4937], ["O", 0.4725, 0.6942, 0.3483], ["O", 0.3989, 0.5102, 0.1846], ["O", 0.6492, 0.1474, 0.0832], ["O", 0.3505, 0.7473, 0.1497], ["O", 0.8845, 0.7039, 0.6617], ["Sr", 0.1363, 0.7553, 0.1645], ["O", 0.1227, 0.1495, 0.2441], ["N", 0.1009, 0.9618, 0.0477], ["Sr", 0.9966, 0.9346, 0.4782], ["Al", 0.1706, 0.0136, 0.9264], ["O", 0.6028, 0.2696, 0.4886], ["Al", 0.6961, 0.1112, 0.224], ["Al", 0.6009, 0.117, 0.7632], ["Al", 0.6775, 0.483, 0.7469], ["O", 0.2111, 0.4034, 0.3092], ["O", 0.7783, 0.3414, 0.0469], ["O", 0.8252, 0.8365, 0.4329], ["O", 0.987, 0.6777, 0.0457], ["Al", 0.4499, 0.3238, 0.8603], ["O", 0.3975, 0.1629, 0.114], ["O", 0.4577, 0.1283, 0.5257], ["O", 0.0541, 0.5566, 0.2416], ["N", 0.7122, 0.151, 0.863], ["N", 0.532, 0.3315, 0.9937], ["O", 0.9972, 0.1642, 0.4701], ["Al", 0.3653, 0.6487, 0.2586], ["O", 0.6035, 0.9476, 0.4513], ["N", 0.943, 0.321, 0.8598], ["O", 0.878, 0.5594, 0.8681], ["Al", 0.145, 0.5381, 0.3592], ["Al", 0.4949, 0.2914, 0.5963], ["O", 0.8822, 0.8131, 0.8856], ["O", 0.3426, 0.2319, 0.8789], ["Al", 0.2965, 0.2198, 0.0116], ["O", 0.5673, 0.6898, 0.5607], ["O", 0.8766, 0.9677, 0.6471], ["N", 0.1351, 0.2925, 0.6977], ["O", 0.2962, 0.9723, 0.8662], ["Sr", 0.4355, 0.5771, 0.6731], ["Al", 0.1415, 0.4471, 0.6427], ["Al", 0.7336, 0.9506, 0.3875], ["O", 0.5803, 0.4167, 0.6479], ["Al", 0.8586, 0.2165, 0.3949], ["Al", 0.8048, 0.0983, 0.6011], ["Al", 0.8327, 0.6955, 0.3583], ["Al", 0.9877, 0.0012, 0.7424], ["O", 0.8005, 0.2193, 0.2501], ["O", 0.9884, 0.3261, 0.339], ["N", 0.0082, 0.9261, 0.2754], ["Al", 0.0935, 0.2199, 0.3745], ["Al", 0.9715, 0.9314, 0.9521], ["O", 0.5676, 0.1687, 0.285], ["N", 0.7292, 0.9553, 0.2356], ["Al", 0.0232, 0.5592, 0.9405], ["N", 0.9216, 0.5888, 0.4388], ["N", 0.7841, 0.472, 0.6394], ["Sr", 0.3676, 0.1215, 0.3206], ["Sr", 0.623, 0.7526, 0.1928], ["O", 0.1567, 0.1777, 0.9435], ["Al", 0.8921, 0.3807, 0.7148], ["Al", 0.8949, 0.5692, 0.5859], ["O", 0.5005, 0.2349, 0.7383], ["O", 0.2256, 0.5499, 0.7172], ["Sr", 0.6741, 0.9628, 0.9692], ["Al", 0.7504, 0.358, 0.1892], ["O", 0.6931, 0.6664, 0.358], ["O", 0.403, 0.329, 0.3367], ["Al", 0.6869, 0.4036, 0.5317], ["Al", 0.4253, 0.8982, 0.8276], ["Sr", 0.4457, 0.8478, 0.518], ["O", 0.5368, 0.9898, 0.7996], ["N", 0.7734, 0.097, 0.4483], ["O", 0.2799, 0.6478, 0.9409], ["O", 0.3797, 0.8254, 0.6982], ["O", 0.1382, 0.4461, 0.9122], ["N", 0.8861, 0.2145, 0.671]]}, "run_times": ["r²SCAN and HSE06 on the channel's crystal in our DFT code (8 atoms): 28 s on 16 vCPUs (AMD EPYC).", "melt and quench of the insulator on the channel with PET-MAD, 10 runs (269 atoms): 1,172 to 1,693 s each on 16 vCPUs (AMD EPYC, Intel Xeon).", "r²SCAN relaxation of the stack in our DFT code, 10 runs (269 atoms): 198 to 366 s each on 16 vCPUs (AMD EPYC, Intel Xeon).", "melt, quench and vibrations of the glass with PET-MAD, on its energy's gradient, 6 runs (125 atoms): 3,577 to 3,796 s each on 4 vCPUs (AMD EPYC).", "r²SCAN relaxation of the glass in our DFT code, 6 runs (125 atoms): 117 to 404 s each on 16 vCPUs (AMD EPYC).", "levels of the glass in our DFT code, once with HSE06 and twice with dielectric-dependent PBE0, 6 runs (125 atoms): 162 to 287 s each on 16 vCPUs (AMD EPYC, Intel Xeon)."]}